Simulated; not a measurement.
{"formula": "ZnSn2O2(PO4)2", "space_group": "Fdd2", "property": "Mössbauer parameters", "of": {"nucleus": "119Sn"}, "method": {"name": "r²SCAN", "program": "dft", "known_error": "In our tests its isomer shifts missed 27 measured ones by 0.12 mm/s on average, and its splittings were typically a quarter off, and too large for tin(II)."}, "notes": ["The parameters are for atoms at rest. Velocities are for the γ ray of 23.87 keV. The splitting has the sign of eQVzz, for the excited level's tabulated quadrupole moment Q of −132 mb (Stone, IAEA, INDC(NDS)-0833, 2021).", "The isomer shift is against CaSnO₃ or SnO₂, from the density at the nucleus by a straight line that is fitted to the measured shifts of 27 sites. How well it ranks similar crystals hasn't been tested.", "Spin–orbit coupling is left out, which can move the gradients at and beside Sn. In our tests it moved some heavy elements' by next to nothing, and Bi's in Bi₂Se₃ by over half.", "The remaining notes are on the crystal's structure and ground state.", "The gap in r²SCAN is typically 20 to 30% too narrow, by our tests."], "structure": {"cell": {"a": 12.172, "b": 17.035, "c": 7.22}, "sites": [["Zn", "8a", 0, 0, 0], ["Sn", "16b", 0.1098, 0.1112, 0.3555], ["P", "16b", 0.0029, 0.2901, 0.2173], ["O", "16b", 0.0024, 0.1561, 0.5476], ["O", "16b", 0.0143, 0.4218, 0.7034], ["O", "16b", 0.0259, 0.3399, 0.3888], ["O", "16b", 0.0989, 0.229, 0.1954], ["O", "16b", 0.1034, 0.2585, 0.7362]], "relaxed_in": "r²SCAN", "starting_structure": "a calculated one from the Alexandria database"}, "values": {"sites": {"Sn": {"isomer_shift_mm_per_s": 0.02, "quadrupole_splitting_mm_per_s": 1.64, "Vzz_1e21_V_per_m2": -19.4, "asymmetry": 0.35, "Vzz_axis": "towards a neighbouring O"}}}, "ground_state": {"method": "r²SCAN", "program": "dft", "energy_above_hull_meV_per_atom": 71, "magnetic_order": "none"}, "notes_on_the_results": {"notes": ["By Löwdin's projections, Sn's valence shell holds 0.79 s and 1.40 p electrons, of which the p orbital along the axis of Vzz holds 0.48 electrons, and the two across it 0.46 each on average. These counts move charge from anions to cations, so they compare only between sites with like neighbours, and to about 0.03 electron. In our tests an imbalance of under 0.2 electron followed the gradient poorly. In a few test crystals an s electron was worth about +3.6 mm/s of shift, and a p electron −0.4."]}, "run_times": {"this_property": ["r²SCAN single point with electric field gradients (30 atoms, 108 k-points): 14 s on 16 vCPUs (AMD EPYC).", "r²SCAN single point (30 atoms, 108 k-points): 25 s on 16 vCPUs (AMD EPYC).", "Together these used 10 vCPU-minutes."]}}